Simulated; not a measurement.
{"formula": "RaAmF5", "space_group": "C2/c", "property": "band gap", "method": {"name": "HSE06, without phonons or spin–orbit coupling", "program": "our DFT code", "known_error": "We have no test on such magnets, and in our tests on four magnetic dioxides of actinides HSE06 missed the measured gap by 0.3 eV on average."}, "notes": ["With americium this gap may depend on the code: in our one test, of its diiodide, VASP's was 0.4 eV narrower than our DFT code's.", "HSE06's band edges were sought on its k-mesh, at points where the ground state's bands lie at or near their edges, and where its own levels pointed to a narrower gap. So a place that symmetry doesn't fix is usually taken from those bands, and is only rough.", "HSE06 with spin–orbit coupling isn't set up here for magnets.", "Spin–orbit coupling, which is left out, splits a partly filled f shell, and may change this gap markedly.", "Coordinates of k are in the reciprocal axes of the conventional cell.", "The remaining notes are on the crystal's structure and ground state.", "One compound that might be among its lowest competing phases, Ra₄Am₃F₁₇ (structure by analogy, space group P1, with 48 atoms in its primitive cell), went uncalculated, so the energy above the hull may be too low.", "Nearly all the compounds of Am and Ra from which the hull is built are copies of like elements' compounds, so a missing competing phase is likelier than usual.", "A partly filled 5f shell has several states in r²SCAN, and a calculation can end in one that is up to 0.1 eV per atom above the lowest, with another gap and another ranking of the magnetic orders. In our tests against measurement, r²SCAN bound trivalent americium too weakly, by about 0.8 eV for each Am atom, and tetravalent by 0.4. So it can make americium divalent where it really isn't.", "The ground state's moments on americium are the spins alone, without the orbital moments that spin–orbit coupling brings. In trivalent americium, the usual kind, the orbital moment cancels the spin, so americium may really have no moment.", "r²SCAN puts the filled 5f levels of americium too high and the empty ones too low, so the real gap may be much wider than r²SCAN's, as it was by 1.5 to 2 eV in our tests of three dioxides.", "r²SCAN can choose the wrong magnetic order, or give one to a crystal that really has none."], "structure": {"cell": {"a": 4.569, "b": 16.84, "c": 6.131, "beta": 92.67}, "sites": [["Ra", "4e", 0, 0.174, 0.25], ["Am", "4e", 0, 0.4266, 0.25], ["F", "4e", 0, 0.8836, 0.25], ["F", "8f", 0.0149, 0.3146, 0.012], ["F", "8f", 0.2215, 0.4623, 0.5963]], "relaxed_in": "r²SCAN", "starting_structure": "a guess, made by putting other elements into another crystal's structure, with its cell estimated from like compounds, by learned potentials and a fit to DFT's volumes"}, "values": {"band_gap_eV": 3.8, "gap_type": "indirect", "valence_top_at": "near k = (0.33, 0, 0.33)", "conduction_bottom_at": "zone-boundary point k = (0, 1, 0.5)", "least_direct_gap_eV": 3.84, "least_direct_gap_at": "zone-boundary point k = (0, 1, 0.5)", "band_gap_with_spin_orbit_eV": null}, "ground_state": {"method": "r²SCAN", "program": "our DFT code", "energy_above_hull_meV_per_atom": 0, "band_gap_eV": 0.91, "band_gap_with_spin_orbit_eV": 0.55, "magnetic_order": "antiferromagnetic"}, "run_times": {"this_property": ["Our DFT code, HSE06 single point with band energies, 2 runs (14 atoms, 36 k-points, bands at 4 k-points, spin-polarised): 4.8 to 5.0 min each on 32 vCPUs (Intel Xeon).", "Our DFT code, PBEsol+U single point, 2 runs (14 atoms, 10 k-points, spin-polarised): 22 to 26 s each on 4 vCPUs (Intel Xeon).", "Our DFT code, PBEsol+U search for the lowest filling of the orbitals (14 atoms, 10 k-points, spin-polarised, light settings): 48 s on 4 vCPUs (Intel Xeon).", "Together these used 5.3 vCPU-hours."]}}